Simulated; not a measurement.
{"formula": "La2RhPdP2O2", "space_group": "P-4m2", "property": "plasma frequency and Fermi velocity", "method": {"name": "r²SCAN", "program": "The DFT code and BoltzTraP2 26.3.1", "known_error": "In our tests on 28 metals, its plasma frequencies missed the measured ones by 13% in the median and were mostly too high, most of all in the magnets Fe and FeSn, at 1.7 and 2.6 times the measured."}, "notes": ["BoltzTraP2 interpolated the bands from 354 irreducible k-points. The sums over the Fermi surface are at 300 K, without spin–orbit coupling. The plasma frequency is Drude's, unscreened. All electrons are taken to have one mean free path λ, which isn't calculated. Correlations that make electrons heavier are left out."], "values": {"plasma_frequency_eV": 3.89, "rms_fermi_velocity_1e5_m_per_s": 5.34, "resistivity_times_mean_free_path_1e-16_ohm_m2": 17.5, "lowest_plasma_frequency_eV": 0.35, "highest_plasma_frequency_eV": 4.76, "resistivity_times_mean_free_path_along_best_axis_1e-16_ohm_m2": 11.7, "resistivity_times_mean_free_path_along_worst_axis_1e-16_ohm_m2": null}, "structure": {"cell": {"a": 4.12, "c": 8.381}, "sites": [["La", "2g", 0, 0.5, 0.357], ["Rh", "1a", 0, 0, 0], ["Pd", "1b", 0.5, 0.5, 0], ["P", "2g", 0, 0.5, 0.8597], ["O", "1c", 0.5, 0.5, 0.5], ["O", "1d", 0, 0, 0.5]], "relaxed_in": "r²SCAN", "starting_structure": "a calculated one from the Open Quantum Materials Database"}, "ground_state": {"method": "r²SCAN", "program": "dft", "energy_above_hull_meV_per_atom": 25, "magnetic_order": "none"}, "notes_on_the_results": {"notes": ["The plasma frequency is 4.76 eV in the ab plane and 0.35 along c, with a root mean square of 3.89. On their own k-mesh, these sums have 0.36 states per eV and atom at the Fermi level.", "The resistivity times λ is 11.7 × 10⁻¹⁶ Ω m² in the ab plane and 2100 along c, with a harmonic mean of 17.5. A product of over 999 isn't given as a value, since it is only rough, and the k-mesh's noise can make it far too low."]}, "run_times": {"this_property": ["r²SCAN single point with band energies, 2 runs (8 atoms, 294 k-points): 17 s (bands at 65 k-points) and 19 s (bands at 147 k-points) on 4 vCPUs (AMD EPYC).", "r²SCAN single point with band energies, 3 runs (8 atoms, 294 k-points): from 8 s to 15 s (both of those: bands at 320 k-points) on 16 vCPUs (AMD EPYC), summing to 35 s.", "BoltzTraP2, band interpolation and Boltzmann transport, 3 runs (8 atoms, 4 bands): from 3 s (65 irreducible k-points) to 3 s (354 irreducible k-points) on 4 vCPUs (AMD EPYC), summing to 9 s.", "Together these used 12 vCPU-minutes."]}}